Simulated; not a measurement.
{"reaction": "SiEt(OMe)3 → SiH(OMe)3 + C2H4", "what": "β-Hydride elimination from Et in ethyltrimethoxysilane, in the gas", "ligands": {"Et": "ethyl", "OMe": "methoxo"}, "about": "Each species is calculated as one uncharged molecule in vacuum, in its lowest form found, whatever its form in a real solid, liquid or vapour. Molecules are chosen to fill series, and some have never been made.", "series": ["β-Hydride elimination from Et in MEt(OMe)3, in the gas", "β-Hydride elimination from X in Si(OMe)3X, in the gas", "β-Hydride elimination from Et in SiEtZ3, in the gas"], "method": {"program": "The DFT code, in Gaussian basis sets, with all electrons and scalar relativity (X2C).", "structures": "Shapes, conformers and spins were searched with the learned potential OrbMol-v2. The lowest few of each spin were then relaxed in PBE0-D3(BJ), which also gave the harmonic vibrations. That used x2c-TZVPPall on C and H, and the energies' basis on other atoms.", "energies": "Single points on those structures, each with a search for lower electronic states, in x2c-TZVPPall (quadruple zeta from K on) with added diffuse functions, and with no counterpoise correction. Open shells are unrestricted, and so is a singlet where that lowers it. Each species has the spin that is lowest in ωB97M-V, which is the main method. ωB97M(2) is a double hybrid.", "CCSD(T)": "On restricted Hartree–Fock orbitals, in x2c-TZVPPall, plus MP2's change on going to x2c-QZVPPall with added diffuse functions. Hf to Hg instead have cc-pwCVTZ-PP and cc-pwCVQZ-PP, with core potentials. The valence is correlated, with any shells just under it, and the rest is frozen. It isn't extrapolated to a complete basis.", "thermal_terms": "An ideal gas at 1 bar, of rigid rotors with PBE0-D3(BJ)'s unscaled harmonic vibrations. The entropy of modes under about 100 cm⁻¹ is damped by Grimme's formula. Only one conformer counts, so entropies and free energies of floppy molecules are rough. All the methods share these terms, and the spin–orbit shift.", "charges_and_bond_orders": "Intrinsic charges and spin populations come from the DFT code's own form of intrinsic atomic orbitals, and bond orders are Wiberg–Mayer indices in similar orbitals.", "spin_orbit_coupling": "Only degenerate radicals' first-order lowering is counted, from their PBE0 orbitals, or for a free atom from the DFT code's built-in PBE atom."}, "check_against_measurements": "This kind of step is unchecked, as the check had no such case. On 16 measured enthalpies of reductive elimination (of H2, CH4, SiH4 or a halogen, mostly from groups 13 and 14), ωB97M-V is off by a mean of 11 kJ/mol (3.7%), and passes the marks that were set beforehand.", "check_of_the_search": "Of 139 random reactions that were searched again, with 2.5 times the effort and other random starts, 0 of 263 species and 2 of 32 saddles came out over 4 kJ/mol lower. The largest fall in a barrier was 41 kJ/mol (13%). The reaction enthalpies moved by a mean of 0.1 kJ/mol (0.04%). That leaves out 1 whose repeat hadn't ended.", "products_less_reactants": {"enthalpy_at_298_K_kJ_per_mol": {"ωB97M-V": 138.1, "PBE0-D3(BJ)": 150.3, "r²SCAN-D4": 142.7, "ωB97M(2)": 136.7, "CCSD(T)": 131.1}, "agreement": "The 5 values agree on its sign. They span 19 kJ/mol, or 14% of ωB97M-V's.", "its_parts_kJ_per_mol": {"ωB97M-V electronic energy": 152.2, "spin–orbit shift": 0.0, "PBE0-D3(BJ) zero-point energy": -16.0, "heating to 298 K": 1.9}, "PBE0-D3(BJ)_entropy_at_298_K_J_per_mol_K": 158, "ωB97M-V_Gibbs_energy_at_1_bar_kJ_per_mol": {"298 K": 91, "500 K": 58, "700 K": 25}, "D3(BJ)_dispersion's_part_of_PBE0's_value_kJ_per_mol": 12.4}, "barrier": {"path": "One step, in the reactant's spin, in which a hydrogen moves from the ligand's β carbon to the centre, through a four-membered ring. No other mechanism was searched, and one may be faster.", "search": "It's the lowest found in 40 tries with the learned potential OrbMol-v2, refined in PBE0-D3(BJ). Only the potential's own saddle, which lies close by, was followed downhill to both sides.", "check_against_measurements": "This reaction counts as unchecked, as the check had too few cases like it. A check on 9 measured activation energies (of β-hydride elimination from alkyls of B, Al and Ga, and of the decay of SiH4, Si2H6 and GeH4) missed its marks, as only 5 gave a saddle in PBE0. With ωB97M-V added for such saddles, 9 of the same cases give one, and ωB97M-V is off by a mean of 10 kJ/mol (6.3%), and most on Si2H6, whose saddle lies under its products. Its changes between like molecules are 83% off, and too few are clear for a verdict.", "from_the_separate_reactants_to_the_saddle_without_tunnelling": {"enthalpy_at_298_K_kJ_per_mol": {"ωB97M-V": 345.9, "PBE0-D3(BJ)": 337.0, "r²SCAN-D4": 326.7, "ωB97M(2)": 350.8, "CCSD(T)": 350.4}, "agreement": "The 5 values agree on its sign. They span 24 kJ/mol, or 7% of ωB97M-V's.", "its_parts_kJ_per_mol": {"ωB97M-V electronic energy": 358.2, "spin–orbit shift": 0.0, "PBE0-D3(BJ) zero-point energy": -8.7, "heating to 298 K": -3.6}, "PBE0-D3(BJ)_entropy_at_298_K_J_per_mol_K": -28, "ωB97M-V_Gibbs_energy_at_1_bar_kJ_per_mol": {"298 K": 354, "500 K": 357, "700 K": 360}, "D3(BJ)_dispersion's_part_of_PBE0's_value_kJ_per_mol": -2.5}, "saddle_in_PBE0-D3(BJ)": {"imaginary_wavenumber_cm⁻¹": 578, "breaking": [{"bond": "C–H", "length_Å": 1.747, "order": 0.19}, {"bond": "Si–C", "length_Å": 2.183, "order": 0.33}], "forming": [{"bond": "Si–H", "length_Å": 1.587, "order": 0.49}], "moving_hydrogen's_intrinsic_charge_e": -0.18, "centre's_intrinsic_charge_e": 1.58, "atoms_Å": "Si 0.000 0.000 0.000; C 0.536 2.035 -0.866; C -0.825 1.823 -0.871; H 1.420 0.673 -0.223; H 1.009 2.615 -0.085; H 1.123 1.899 -1.766; H -1.320 1.480 -1.769; H -1.443 2.201 -0.069; C 1.646 -1.350 -1.740; O 0.407 -1.148 -1.123; H 2.008 -2.356 -1.513; H 1.539 -1.257 -2.824; H 2.397 -0.628 -1.398; C -2.401 -1.055 -0.785; O -1.569 -0.532 0.208; H -2.641 -0.310 -1.554; H -1.945 -1.917 -1.279; H -3.339 -1.365 -0.319; C -0.517 -0.122 2.675; O 0.352 0.166 1.601; H -0.827 -1.169 2.671; H 0.024 0.087 3.600; H -1.417 0.497 2.640"}}, "rates": {"method": "Transition-state theory for this one path, with no tunnelling or recrossing. It's capped where the step or its reverse would outrun the collisions of hard spheres 5 Å across. It's the forward rate alone, in the high-pressure limit, so a small molecule at a reactor's pressure can be far slower, and a surface far faster. The rates aren't checked against measurements, and an error of 10 kJ/mol changes one 8-fold at 300 °C. The methods share their entropies, whose error can be tenfold too, and isn't in the spread.", "200 °C": {"log10_of_the_rate_per_s": {"ωB97M-V": -26.4, "PBE0-D3(BJ)": -25.4, "r²SCAN-D4": -24.3, "ωB97M(2)": -27.0, "CCSD(T)": -26.9}, "spread_across_methods_in_powers_of_ten": 2.7, "in_ωB97M-V": {"set_by": "the saddle", "ΔH_kJ_per_mol": 345, "log10_of_the_prefactor_of_exp(−ΔH/RT)_per_s": 11.7}}, "300 °C": {"log10_of_the_rate_per_s": {"ωB97M-V": -19.6, "PBE0-D3(BJ)": -18.8, "r²SCAN-D4": -17.8, "ωB97M(2)": -20.0, "CCSD(T)": -20.0}, "spread_across_methods_in_powers_of_ten": 2.2, "in_ωB97M-V": {"set_by": "the saddle", "ΔH_kJ_per_mol": 345, "log10_of_the_prefactor_of_exp(−ΔH/RT)_per_s": 11.8}}, "400 °C": {"log10_of_the_rate_per_s": {"ωB97M-V": -14.8, "PBE0-D3(BJ)": -14.1, "r²SCAN-D4": -13.3, "ωB97M(2)": -15.1, "CCSD(T)": -15.1}, "spread_across_methods_in_powers_of_ten": 1.9, "in_ωB97M-V": {"set_by": "the saddle", "ΔH_kJ_per_mol": 344, "log10_of_the_prefactor_of_exp(−ΔH/RT)_per_s": 12.0}}}, "species": [{"species": "SiEt(OMe)3", "name": "ethyltrimethoxysilane", "formula": "C5H14O3Si", "spin": "singlet", "starts_relaxed": {"by the learned potential": 32, "by DFT, until clearly higher": 3}, "in_PBE0-D3(BJ)": {"bonds_to_the_centre": [{"ligand": "Et", "count": 1, "distances_Å": {"Si–C": 1.854}, "bond_order": 0.82, "relaxed_force_constant_N_per_m": 301, "ligand's_intrinsic_charge_e": -0.31}, {"ligand": "OMe", "count": 3, "distances_Å": {"Si–O": 1.633}, "bond_order": 0.77, "relaxed_force_constant_N_per_m": 475, "ligand's_intrinsic_charge_e": -0.46}], "angles_degrees": {"C–Si–O": [107, 112, 113], "O–Si–O": [105, 108, 112]}, "centre's_charge_e": {"intrinsic": 1.69, "Bader": 3.17}, "dipole_moment_D": 1.09, "highest_filled_level_eV": -7.84, "orbital_gap_eV": 7.66, "zero_point_energy_kJ_per_mol": 510.4, "entropy_at_298_K_J_per_mol_K": 491, "strongest_harmonic_infrared_bands_[cm⁻¹,km/mol]": [[785, 127], [830, 128], [1147, 560], [1216, 275], [3018, 128]], "atoms_Å": "Si 0.000 0.000 0.000; C 0.396 2.690 -0.814; C 0.552 1.732 0.366; H 0.965 2.346 -1.680; H 0.745 3.694 -0.566; H -0.648 2.764 -1.122; H -0.011 2.100 1.230; H 1.598 1.689 0.690; C 2.133 -1.172 -1.152; O 0.812 -0.694 -1.235; H 2.249 -1.882 -0.329; H 2.375 -1.675 -2.088; H 2.846 -0.352 -1.010; C -2.311 -1.021 -0.903; O -1.571 0.082 -0.429; H -3.340 -0.697 -1.062; H -1.905 -1.389 -1.848; H -2.311 -1.843 -0.180; C -0.318 -0.767 2.559; O 0.232 -0.996 1.284; H -0.144 -1.652 3.173; H 0.153 0.090 3.050; H -1.397 -0.588 2.508"}}, {"species": "SiH(OMe)3", "name": "trimethoxysilane", "formula": "C3H10O3Si", "spin": "singlet", "starts_relaxed": {"by the learned potential": 32, "by DFT, until clearly higher": 3}, "in_PBE0-D3(BJ)": {"bonds_to_the_centre": [{"ligand": "H", "count": 1, "distances_Å": {"Si–H": 1.477}, "bond_order": 0.85, "relaxed_force_constant_N_per_m": 290, "ligand's_intrinsic_charge_e": -0.2}, {"ligand": "OMe", "count": 2, "distances_Å": {"Si–O": 1.624}, "bond_order": 0.8, "relaxed_force_constant_N_per_m": 497, "ligand's_intrinsic_charge_e": -0.45}, {"ligand": "OMe", "count": 1, "distances_Å": {"Si–O": 1.636}, "bond_order": 0.75, "relaxed_force_constant_N_per_m": 469, "ligand's_intrinsic_charge_e": -0.47}], "angles_degrees": {"H–Si–O": [106, 110, 114], "O–Si–O": [106, 108, 113]}, "centre's_charge_e": {"intrinsic": 1.57, "Bader": 3.15}, "dipole_moment_D": 1.27, "highest_filled_level_eV": -8.22, "orbital_gap_eV": 8.08, "zero_point_energy_kJ_per_mol": 360.3, "entropy_at_298_K_J_per_mol_K": 430, "strongest_harmonic_infrared_bands_[cm⁻¹,km/mol]": [[875, 225], [897, 215], [1148, 541], [1218, 302], [3023, 134]], "atoms_Å": "Si 0.000 0.000 0.000; H 0.276 -0.875 -1.157; C 1.457 1.952 1.131; O 1.268 1.010 0.096; H 0.607 2.637 1.208; H 2.352 2.531 0.902; H 1.593 1.454 2.094; C -1.751 1.474 -1.395; O -1.428 0.768 -0.219; H -1.520 0.891 -2.294; H -1.207 2.421 -1.449; H -2.820 1.685 -1.387; C -1.235 -1.589 1.790; O -0.129 -0.802 1.408; H -1.082 -1.913 2.819; H -1.325 -2.478 1.158; H -2.165 -1.020 1.731"}}, {"species": "C2H4", "name": "ethylene", "formula": "C2H4", "smiles": "C=C", "spin": "singlet"}], "run_times": ["search over shapes, conformers and spins, with the learned potential OrbMol-v2, 3 runs (6 to 23 atoms): 14 to 95 s each on 4 vCPUs (AMD EPYC).", "PBE0-D3(BJ) relaxations and vibrations, in the DFT code, 2 runs (17 to 23 atoms): 52 to 147 s each on 8 vCPUs (AMD EPYC).", "single points in four functionals, with PBE0's charges and bond orders, in the DFT code, 3 runs (17 to 23 atoms): 43 to 163 s each on 8 vCPUs (AMD EPYC).", "PBE0-D3(BJ) relaxations and vibrations, in the DFT code (6 atoms): 10 s on 4 vCPUs (AMD EPYC).", "single points in four functionals, with PBE0's charges and bond orders, in the DFT code (6 atoms): 17 s on 4 vCPUs (AMD EPYC).", "CCSD(T) in a triple-zeta basis, and MP2 in a quadruple-zeta one, in the DFT code, 2 runs (23 atoms): 407 to 414 s each on 32 vCPUs (AMD EPYC).", "CCSD(T) in a triple-zeta basis, and MP2 in a quadruple-zeta one, in the DFT code (17 atoms): 108 s on 16 vCPUs (AMD EPYC).", "CCSD(T) in a triple-zeta basis, and MP2 in a quadruple-zeta one, in the DFT code (6 atoms): 5 s on 4 vCPUs (AMD EPYC).", "search for the saddle point, with the learned potential OrbMol-v2 (23 atoms): 452 s on 4 vCPUs (AMD EPYC).", "PBE0-D3(BJ) saddle search and vibrations, in the DFT code (23 atoms): 162 s on 8 vCPUs (AMD EPYC)."]}